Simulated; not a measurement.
{"formula": "ThRuGa2", "space_group": "P2_1/m", "property": "optical response and colour of a metal", "method": {"name": "r²SCAN", "program": "dft", "known_error": "In our tests on 21 metals, its reflectance near 633 nm missed the measured one by 4 percentage points in the median, but by 19 to 28 in copper, TiN and AuAl₂, and in an earlier test by 38 in VN."}, "notes": ["The spectrum is that of independent particles, without local fields or spin–orbit coupling. The free electrons' damping isn't calculated, but taken as 0.1 eV. The transitions between bands are smeared by 0.1 eV, and their lifetimes, which would smooth peaks and dips, are left out.", "A reflectance is a flat surface's at normal incidence, and the colour is that of its mirror reflection in daylight. They and ε are means over polarisations. The film is free-standing and has that mean ε, and the sunlight is AM1.5G. The sphere is far smaller than the wavelength, and a value for a range is a mean over photon energy.", "The lowest plasmon is taken as the first energy at which ε₁ rises through zero with an ε₂ under 2, or under 5 if that zero is sharp. The strongest peak of energy loss can lie far higher. Over 8 eV ε₁ often grazes zero, so the plasmon can be many eV wide, and another zero could have counted. Its energy hasn't been tested against measurement."], "structure": {"cell": {"a": 4.38, "b": 7.067, "c": 5.21, "beta": 107.6}, "sites": [["Th", "2e", 0.0436, 0.25, 0.1537], ["Ru", "2e", 0.8623, 0.25, 0.6057], ["Ga", "4f", 0.3986, 0.0564, 0.718]], "relaxed_in": "r²SCAN", "starting_structure": "a calculated one from the Open Quantum Materials Database"}, "values": {"unscreened_plasma_energy_of_free_electrons_eV": 3.09, "least_unscreened_plasma_energy_over_polarisations_eV": 2.53, "polarisation_of_plasmon_and_onset": "in the direction in which the crystal conducts best", "lowest_plasmon_eV": 15.4, "interband_onset_eV": null, "reflectance_percent": {"450 nm": 52, "550 nm": 53, "633 nm": 53, "650 nm": 53}, "permittivity_at_633_nm": {"ε1": 9.2, "ε2": 26}, "interband_ε2": {"0.5 eV": 46, "0.75 eV": 34, "1 eV": 26, "1.25 eV": 23, "1.5 eV": 26, "2 eV": 26, "3 eV": 18, "5 eV": 12}, "colour_CIELAB": {"L*": 78, "a*": -1, "b*": 1, "C*": 1}, "sunlight_absorbed_by_an_opaque_piece_percent": 46, "daylight_through_a_10_nm_film_percent": 17, "width_of_hyperbolic_range_eV": 0.0, "absorption_of_a_small_sphere_in_water_um2_per_um3": {"400 to 700 nm": 10, "700 to 1350 nm": 4.2}, "mean_interband_ε2_from_800_to_2500_nm": 29}, "ground_state": {"method": "r²SCAN", "program": "dft", "energy_above_hull_meV_per_atom": 13, "magnetic_order": "none"}, "notes_on_the_results": {"notes": ["The free electrons' plasma energy is 3.09 eV (3.6 at 36° from a, 3.1 along b and 2.5 at 54° from c). The plasmon is given for light polarised in the direction in which the crystal conducts best. That polarisation's ε₁ first rises through zero at 0.62 eV, but with an ε₂ of 54 that is too damped to count as a plasmon. The lowest zero that is sharp, or has little loss, is the plasmon at 15.40 eV.", "For light polarised in the direction in which the crystal conducts best, the ε₂ of the transitions between bands is already over 1 at 0.3 eV, the lowest energy that is looked at, so no onset is given. A clear window, in which it stays under 1 just above the plasmon, is looked for only where the plasmon lies under 5 eV.", "At 633 nm, by axis, ε is 5.2 + 27i at 15° from a, 7.3 + 18i along b and 15 + 34i at 32° from c. Depending on the polarisation, the reflectance runs from 47 to 61%, a contrast of 14 points.", "The absorption of a small sphere of it in water has no strong, clear peak between 0.5 and 5 eV, but rises to 43 μm² per μm³ by 5 eV. The sphere's plasmon needs ε₁ near −3.5 and a small ε₂.", "From 2.25 eV to 4.44 eV, ε₁ is negative for one polarisation and positive for another, and that is the widest of several such stretches. But to count as hyperbolic it has to be larger in size than ε₂ in both, and no such range is 0.05 eV wide. Within that stretch it comes nearest at 2.80 eV, where ε is −9.3 + 27i along c and 6.6 + 14i along b."]}, "run_times": {"this_property": ["r²SCAN single point with independent-particle optics (8 atoms, 400 k-points, 200-point k-mesh for the optics, 134 bands, k·p interpolation between the k-points): 3.4 min on 4 vCPUs (Intel Xeon)."]}}